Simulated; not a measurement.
{"formula": "BaCaTiO4", "space_group": "P2_1/m", "property": "spin–orbit splittings at the band edges", "method": {"name": "r²SCAN with spin–orbit coupling", "program": "dft", "known_error": "In our tests on 11 semiconductors with no atom heavier than tellurium, r²SCAN's split-off energies were typically 5% under the measured ones (in Carrier and Wei, arXiv:cond-mat/0403409), while its gaps are usually too narrow, and its spin splittings have had only one test against measurement (Sakano et al., arXiv:1205.3005)."}, "notes": ["The bands, and so the gap, were made self-consistent with spin–orbit coupling, with no atom moved.", "The crystal has an inversion, which with time reversal keeps every level twofold, so no band's spins are split.", "Coordinates of k are in the reciprocal axes of the conventional cell.", "The remaining notes are on the crystal's structure and ground state.", "In a wide-gap oxide of Ti, V, Nb, Ta, Mo or W, the gap in r²SCAN is typically 0 to 15% below the measured edge of absorption, by our tests."], "structure": {"cell": {"a": 5.854, "b": 5.942, "c": 7.116, "beta": 108.02}, "sites": [["Ba", "2e", 0.2229, 0.25, 0.4374], ["Ca", "2e", 0.3132, 0.25, 0.9643], ["Ti", "2e", 0.7648, 0.25, 0.831], ["O", "2e", 0.9528, 0.25, 0.6696], ["O", "2e", 0.9672, 0.25, 0.0759], ["O", "4f", 0.4497, 0.5173, 0.2122]], "relaxed_in": "r²SCAN", "starting_structure": "a calculated one from the Alexandria database"}, "values": {"r²SCAN_gap_without_the_coupling_eV": 4.75, "r²SCAN_gap_with_the_coupling_eV": 4.75, "valence_top_at": "near k = (0.46, 0, −0.17)", "conduction_bottom_at": "Γ", "valence_spin_splitting_meV": 0, "valence_spin_splitting_coefficient_α_eV_Å": 0, "conduction_spin_splitting_meV": 0, "conduction_spin_splitting_coefficient_α_eV_Å": 0}, "ground_state": {"method": "r²SCAN", "program": "dft", "energy_above_hull_meV_per_atom": 98, "magnetic_order": "none"}, "notes_on_the_results": {"notes": ["Without the coupling, neither edge is a threefold level that lies clear of the other bands, so no split-off energy is given."]}, "run_times": {"this_property": ["r²SCAN+SOC single point with band energies (14 atoms, 40 k-points, with a search for the band edges over many further k-points): 16 s on 16 vCPUs (AMD EPYC)."]}}